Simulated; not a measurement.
{"formula": "Ti5B6", "space_group": "Cmmm", "property": "barrier to an atom's migration", "of": {"atom": "B", "mechanism": "vacancy", "path": "the easiest"}, "method": {"name": "r²SCAN in a supercell, on paths from nudged elastic bands in the learned potential PET-MAD", "program": "The DFT code, with UPET 0.3.1 and ASE 3.30 for the paths", "known_error": ""}, "notes": ["The barrier is the least energy, above the lowest form of one isolated vacancy, at which the hops that were found join into an endless path. The energy to make the vacancy, its binding to other defects, and zero-point motion are left out.", "The supercell has 99 atoms and repeats every 9.1 Å, with the crystal's lattice held. The vacancy is neutral, since the crystal is a metal.", "The potential's own figures and the size corrections come from structures that the learned potential PET-MAD relaxed and DFT didn't. The potential was trained on r²SCAN.", "Each energy has its own size correction, for the strain between the defect and its periodic copies, which the potential finds in a cell of 297 atoms.", "The limiting hop is that of DFT's path, and needn't be the one that sets the potential's own barrier.", "An element's sites are numbered in the order in which the structure lists them.", "The search follows a limited number of forms and hops, and can miss a lower path.", "Fixed settings of the search for hops, unless a run says otherwise: BFGS relaxes the defect's forms to 0.015 eV/Å or for 150 steps, whichever comes first. Each hop is first relaxed halfway along, in up to 5 of the roomiest ways past the atoms in between. Only hops that may bear on a barrier, and a few more, get a band, by one of those ways. Another way gets one only if its middle lies below that band's top, so a lower way can be missed. A band starts with 5 to 9 images between its ends, and has springs of 1 eV/Å² and the improved tangent. FIRE moves it to 0.3 eV/Å or for 25 steps, and then, with its top image climbing and looser limits for the others, to 0.04 eV/Å or for 80 steps. A band that passes a resting place is split there. A top image that hasn't settled is then moved on its own, by BFGS. A hop is given up if its ends relax to other places, if over 0.12 eV/Å is left on its top image, or if an atom jumps over 2.2 Å between images. In a larger cell BFGS relaxes each form and saddle to 0.01 eV/Å or for 110 steps, with a saddle kept from moving along its unstable mode, or along its band if none is found. It counts as lost there if its fastest atom's distance to one of its 4 nearest neighbours changes by over 0.3 Å. Any band still running 120 minutes into the search is stopped, and so is any relaxation at 180 minutes.", "Fixed settings of the denser bands in PET-MAD: up to 12 hops that still have no saddle, and may decide the easiest path or the barrier that was asked for, get such bands from two starts, and keep the lower. Those have 7 to 35 images between their ends, whatever number the run has set, and springs of 5 eV/Å². FIRE moves them whole for up to 250 steps, and only then do their top images climb, by BFGS. They are given up 220 minutes into the search, and in this potential the search's other two limits on time are 180 minutes longer than usual.", "Fixed settings of DFT's correction of a hop: it takes up to 10 quasi-Newton steps, which start from the potential's force constants and move no atom over 0.2 Å. They end once the next is predicted to change the energy by under 0.02 eV, or 0.06 after the last that is allowed, and that change is added. A saddle whose first forces reach 0.15 eV/Å (rms) is also tested by a step off it, if any step is left."], "caution": "Some of these results are doubtful; see the notes after them.", "structure": {"cell": {"a": 3.037, "b": 22.204, "c": 3.265}, "sites": [["Ti", "2a", 0, 0, 0], ["Ti", "4i", 0, 0.3857, 0], ["Ti", "4j", 0, 0.1948, 0.5], ["B", "4i", 0, 0.2722, 0], ["B", "4j", 0, 0.0816, 0.5], ["B", "4j", 0, 0.4603, 0.5]], "relaxed_in": "r²SCAN", "starting_structure": "a calculated one, made by putting other elements into a structure from the Materials Project or the Crystallography Open Database and relaxing it with the learned potential PET-OMat"}, "values": {"barrier_eV": 1.51, "path_crosses_the_crystal": "along a", "hops_calculated_in_DFT": [{"between": "B1 and B1", "length_Å": 1.81, "direction": "in the ab plane", "saddle_above_the_lowest_form_eV": 1.51}, {"between": "B2 and B3", "length_Å": 1.78, "direction": "in the ab plane", "saddle_above_the_lowest_form_eV": 1.69}], "energy_above_the_lowest_form_eV": {"B2": 0.0, "B3": 0.01}, "neighbours_of_the_moving_atom": {"at_the_limiting_saddle": "4 Ti at 2.26 Å and 2 B at 2.40 to 2.45 Å", "nearest_other_atom_there": "Ti at 2.98 Å", "nearest_Ti_there_had_they_not_moved": "2.16 to 2.20 Å", "nearest_Ti_when_it_is_on_its_lattice_site": "7 at 2.35 to 2.52 Å"}, "size_correction_in_the_barrier_eV": -0.01, "by_the_learned_potential_alone": {"barrier_eV": 1.78, "energies_along_the_limiting_hop_without_size_correction_eV": [0.25, 0.6, 1.5, 1.88, 1.39, 0.54, 0.24], "limiting_hop_bows_by_Å": 0.0}}, "ground_state": {"method": "r²SCAN", "program": "dft", "energy_above_hull_meV_per_atom": 3, "magnetic_order": "none"}, "notes_on_the_results": {"notes": ["As the potential relaxes it, without DFT, the vacancy is lowest at B3. It is 0.06 eV higher at B2 and 0.25 eV higher at B1.", "The potential's figures are counted from its own lowest form, which it puts 0.06 eV below the one that is lowest in r²SCAN.", "The search found no way from B2 onto the endless path that is as low as the path itself, whose forms lie about 0.3 eV or more above that one. That difference is part of the barrier, which therefore suits vacancies that have had time to settle among their forms. One that is already on the path moves more easily.", "On the potential's vacancy and saddle, r²SCAN found forces of 0.10 eV/Å (rms). Relaxing them in r²SCAN moved atoms by up to 0.06 Å. That took 1 step for the vacancy and 1 step for the saddle.", "Of 21 candidate hops, the potential has a finished band for 8. The search dropped 13 of the 21 beforehand, for lying over about 5 eV halfway or for sliding to another resting place. With no correction for the cell's size, it has the limiting hop's top at 1.88 eV. The lowest hops that this calculation left to the potential are one from B3 to B3, of 1.76 Å along b, with its top at 1.63 eV; one from B2 to B2, of 4.46 Å along ⟨101⟩, at 5.66 eV by a path that bows 2.1 Å; one from B1 to B1, of 4.46 Å along ⟨101⟩, at 5.74 eV by a path that bows 2.1 Å.", "By the potential alone, on structures that it relaxed and with its size corrections, joining hops into one network in the ac plane takes 3.9 eV more than its own easiest path. As the potential relaxes it, the path of that network's highest hop bows 2.1 Å, so there may be other ways between its ends, which weren't followed.", "Joining hops into one network in all three directions takes 5.99 eV, by a calculation that rests partly on structures which only the potential relaxed.", "In the supercell the potential has 1.78 eV for the saddle that limits its own easiest path, and on the same structures, with no atom moved, a second potential, PET-OMat, has 1.66 eV."]}, "run_times": {"this_property": ["The learned potential PET-MAD, relaxations and nudged elastic bands for a vacancy's hops, then single points of the smaller cell in PET-OMat (98 atoms, at least 8 paths, minima and saddles relaxed again with 296 atoms): 68 min on 16 vCPUs (AMD EPYC).", "The learned potential PET-MAD, finite-difference Hessian to precondition DFT's steps, 4 runs (98 atoms): 2.5 to 2.7 min each on 4 vCPUs (AMD EPYC), summing to 11 min.", "r²SCAN single point, 8 runs (98 atoms, 75 k-points): 81 s to 1.9 min each on 16 vCPUs (AMD EPYC), summing to 13 min.", "Together these used 22 vCPU-hours."]}}